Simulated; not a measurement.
{"formula": "Ca3USc2P6", "space_group": "C2/m", "property": "refractive index and optical absorption", "method": {"name": "r²SCAN with spin–orbit coupling, by independent particles, with the shift that would give HSE06's gap without the coupling, and without excitons, local fields or phonons", "program": "dft", "known_error": "In our tests it missed 15 measured gaps of compounds of Tl, Pb or Bi by 0.4 eV on average, mostly too low, and eight refractive indices were 4% too high."}, "notes": ["Each transition is smeared by 0.1 eV, which limits how well an onset is placed.", "The remaining notes are on the crystal's structure and ground state.", "With spin–orbit coupling a gap in r²SCAN is usually too narrow, so it needn't be nearer the real one than the gap without."], "caution": "Some of these results are doubtful; see the notes after them.", "structure": {"cell": {"a": 6.801, "b": 11.773, "c": 6.976, "beta": 108.91}, "sites": [["Ca", "2a", 0, 0, 0], ["Ca", "4g", 0, 0.3317, 0], ["U", "2d", 0, 0.5, 0.5], ["Sc", "4h", 0, 0.1664, 0.5], ["P", "4i", 0.246, 0, 0.7204], ["P", "8j", 0.2378, 0.336, 0.7218]], "relaxed_in": "r²SCAN", "starting_structure": "a calculated one from the Alexandria database"}, "values": {"refractive_index_at_long_wavelengths": 3.48, "electronic_permittivity": 12.1, "refractive_index_at_589_nm": 4.12, "refractive_index_at_589_nm_by_polarisation": {"at 30° from c": 3.89, "along b": 4.14, "at 11° from a": 4.33}, "birefringence_at_long_wavelengths": 0.319, "birefringence_at_589_nm": 0.433, "abbe_number": null, "onset_of_direct_absorption_at_1_per_μm_eV": 1.37, "onset_above_band_gap_eV": 0.13, "onset_of_direct_absorption_at_10_per_μm_eV": 1.71, "direct_absorption_at_589_nm_per_μm": 33, "efficiency_of_an_ideal_solar_cell_0.5_μm_thick_by_direct_absorption_percent": 29.9}, "ground_state": {"method": "r²SCAN", "program": "dft", "energy_above_hull_meV_per_atom": 32, "magnetic_order": "none"}, "notes_on_the_results": {"notes": ["Every transition is moved up by 0.53 eV, which without the coupling would make the least direct gap 1.51 eV, as in HSE06. The coupling narrows r²SCAN's least direct gap by 0.27 eV, to 0.71 eV, which the shift makes 1.24 eV. It narrows r²SCAN's band gap by 0.18 eV, and the same change turns the 1.43 eV in HSE06 into 1.24 eV.", "The polarisations' onsets lie close together: their spread, from where one reaches 1 per μm to where all do, is 0.04 eV.", "Up to 8 eV, the mean ε₂, smoothed by 0.1 eV, has peaks of 15 at 2.7 eV and 8.4 at 5.7 eV.", "Light of 589 nm lies above the direct gap, so the index there is the real part of a complex one, which we haven't tested and which can change fast with the wavelength. The mean index doesn't rise from 656 nm to 486, where it is 4.58 and 3.90, so it has no Abbe number.", "Sunlight (AM1.5G) offers 38.0 mA/cm² above the band gap of 1.24 eV, of which a film 500 nm thick on a mirror, with no reflection at its front, absorbs 34.4. With only the radiative loss of a perfect absorber with that gap, a film's efficiency would be 29.9%.", "Without the coupling, by the same functional and shift, absorption would reach 1 per μm at 1.51 eV, which is 0.08 eV above its band gap of 1.43 eV; at 589 nm the absorption would be 31 per μm and the index 4.35; a film's efficiency would be 29.3%.", "With an empty 5f shell, the real absorption can begin far under HSE06's gap. UO₃'s begins about 1 eV under it (Wei et al., Chem. Sci. 16, 6744, 2025), and uranyl salts absorb from 2.5 eV (Skrodzki et al., Sci. Rep. 8, 11629, 2018), though our HSE06 gives UO₂F₂ a gap of 5.0 eV. r²SCAN misplaces the f levels of uranium, so the transitions from or to them are unreliable.", "HSE06's own gap with the coupling is 1.11 eV, where this spectrum takes 1.24.", "The remaining notes are on the crystal's structure and ground state.", "At its size, the gap in r²SCAN is typically 20 to 40% too narrow, by our tests, and can be under half the real one."]}, "run_times": {"this_property": ["r²SCAN single point (12 atoms, 32 k-points): 14 s on 4 vCPUs (Intel Xeon).", "HSE06 single point with band energies (12 atoms, 63 k-points, bands at 10 k-points): 2.6 min on 16 vCPUs (AMD EPYC).", "r²SCAN+SOC single point with band energies (12 atoms, 63 k-points, with a search for the band edges over many further k-points): 31 s on 16 vCPUs (Intel Xeon).", "r²SCAN+SOC ground state and band symmetries (12 atoms, 4×4×4 k-mesh): 81 s on 16 vCPUs (Intel Xeon).", "r²SCAN+SOC single point with independent-particle optics (12 atoms, 180 k-points, 1,440-point k-mesh for the optics, 174 empty bands): 57 min on 32 vCPUs (Intel Xeon).", "r²SCAN single point with independent-particle optics (12 atoms, 180 k-points, 1,440-point k-mesh for the optics, 135 bands): 37 s on 16 vCPUs (AMD EPYC).", "r²SCAN single point with independent-particle optics (12 atoms, 135 k-points, 135 bands, k·p interpolation between the k-points): 1.7 min on 4 vCPUs (Intel Xeon).", "Together these used 32 vCPU-hours."]}}